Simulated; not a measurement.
{"material": "amorphous SiO₂/largely crystalline HfO₂ with an oxide layer of 75% La and 25% Ba", "family": "dipole layers between amorphous silica and largely crystalline hafnia", "design": {"dopant": "La", "codopant": "Ba", "share": 25}, "added_cations_1e14_per_cm2": {"Ba": 1.81, "La": 5.44}, "method": "Learned potentials made this structure. NEP89 quenched the two films, and PET-MAD relaxed them, and then, with every mass set to 25 u, melted the middle of the stack at 5000 K, held it at 3200 K for 4.5 ps, cooled it to 1400 K in 9 ps and then to 100 K, and relaxed it. r²SCAN at 500 eV (PAW, Γ point, dipole correction) then relaxed it for up to 12 steps, towards 0.12 eV/Å. Atoms tagged 0 stayed where the potentials put them, and those tagged 2 moved as one body. The undoped stacks' and crystalline oxides' values were calculated beforehand in the DFT code, with the same PAW files. A threshold shift is the vacuum step of a blank, which is the same stack with a layer of HfO₂, less this stack's.", "check_against_measurements": "This method missed its check: for six elements, differences between mean shifts were 0.32 V off, where 0.25 was allowed and predicting no change gives 0.44. That supports a large change's direction, and not its size. The other quantities are unchecked. No measured shift was compared for Ba.", "limits": "There is no silicon channel, gate metal or fixed charge, and the layer was put at the interface by hand. The potentials have no explicit long-range electrostatics. PET-MAD's energies favour large dipoles more than r²SCAN's do, so it probably exaggerates differences between layers. The slab's free faces can set its gap. The melt's height is fixed by an assumed volume for each oxide, which the added thickness mostly repeats.", "note": "This is one small glass. Its step scatters from glass to glass by 0.6 to 1.2 V, depending on the layer, so only the mean of many is a prediction. A state's shares are as the DFT code divides it among the atoms, and another division would give other shares.", "zero_of_the_shifts": "The blank only adds HfO₂ to HfO₂, which should shift nothing, yet its vacuum step lies 0.26 ± 0.05 V from that of the stack with no layer, for an unknown cause. So the zero of these shifts is unsure by about that much, and those from the blank were mostly more negative than the measured ones.", "threshold_shift_of_all_cells_V": {"mean": -0.888, "standard_error": 0.074, "cells": 128, "mean_from_the_stack_with_no_layer": -0.624}, "r2SCAN": {"vacuum_step_hafnia_less_silica_eV": -0.101, "slab_gap_eV": 3.982, "highest_filled_state_shares": {"O": 0.94, "Si": 0.0, "Hf": 0.04, "La": 0.02, "Ba": 0.0}, "lowest_empty_state_shares": {"O": 0.58, "Si": 0.2, "Hf": 0.2, "La": 0.01, "Ba": 0.01}, "threshold_shift_V": -1.449, "largest_force_left_eV_per_angstrom": 0.313, "dopants": {"Ba": {"effective_coordination_number": 5.79, "oxygen_bond_angstrom": 2.712, "share_of_its_oxygens_on_Si": 0.64, "share_of_its_oxygens_on_Hf": 0.36}, "La": {"effective_coordination_number": 5.57, "oxygen_bond_angstrom": 2.434, "share_of_its_oxygens_on_Si": 0.29, "share_of_its_oxygens_on_Hf": 0.67}}, "Si_O_Si_bridges": 44, "oxygens_on_one_Si": 8, "O_O_bonds": 0}, "structure_from_the_learned_potentials": {"cell_angstrom": [10.5, 10.5, 30.0], "elements": "O O Si O O O O O O O Si O O O Si Si O O Si Si O O Si Si O O Si O Si Si O Si Si Si Si Si O Si Si O Si O Si O O O O O Si O O O O O O Si O O O O O O O Si O O Si O O O O O Hf O O Hf O O O O O Hf Hf Hf O Hf O O O O Hf O O O Hf O O Hf Hf O O O O O O O Hf O O O Hf Hf Hf O O O O O O O O Hf O O O Hf Hf Hf O Hf O Hf O O Hf O O O O Hf Hf Hf O O La O O La O O La O O O O O La La O La Ba Ba O", "tags": "0101110100101101000010010111110001110000000001010000111101111101111110002112122122111122222122111122112112122111211221212211211212222112112212211111111111111111111", "positions_angstrom": [[8.918, 8.432, 8.67], [3.525, 0.104, 12.766], [9.775, 1.052, 7.436], [7.896, 10.096, 10.401], [9.602, 8.316, 11.282], [5.711, 0.57, 11.411], [4.837, 8.443, 8.268], [1.193, 8.367, 12.931], [6.283, 1.078, 8.884], [0.777, 1.049, 6.849], [5.818, 7.301, 11.443], [5.702, 6.305, 5.839], [0.778, 10.249, 11.107], [4.872, 6.68, 10.277], [7.134, 6.383, 6.712], [0.035, 9.26, 12.222], [3.78, 4.45, 5.584], [2.109, 9.531, 5.724], [1.842, 8.138, 6.565], [5.511, 2.351, 8.238], [8.421, 7.232, 15.046], [2.535, 3.349, 7.538], [4.111, 5.93, 6.235], [8.103, 3.757, 10.752], [6.579, 3.515, 8.015], [10.318, 7.207, 16.713], [0.543, 1.12, 10.253], [6.347, 3.783, 13.786], [9.693, 6.288, 15.459], [8.429, 8.578, 10.21], [4.159, 5.885, 7.859], [8.142, 3.76, 7.737], [2.794, 3.078, 9.107], [10.431, 3.23, 12.499], [2.641, 4.61, 11.764], [1.685, 6.948, 13.575], [8.94, 2.442, 7.137], [2.239, 0.499, 6.422], [9.228, 8.556, 7.079], [8.087, 7.658, 6.31], [5.133, 6.892, 8.702], [8.111, 5.044, 6.712], [3.501, 2.99, 6.274], [4.367, 2.756, 9.307], [4.866, 2.257, 6.764], [10.413, 2.061, 11.374], [2.849, 6.98, 5.916], [6.684, 4.435, 11.16], [3.508, 9.333, 8.597], [3.264, 0.193, 7.703], [6.653, 6.576, 8.254], [2.259, 8.384, 8.134], [7.234, 7.604, 10.728], [4.174, 4.266, 12.216], [1.513, 3.691, 12.534], [4.41, 10.043, 11.617], [0.204, 7.961, 6.622], [2.484, 4.314, 10.154], [7.72, 2.143, 10.895], [5.864, 6.259, 12.714], [5.169, 8.63, 12.093], [9.77, 10.013, 13.45], [8.663, 4.085, 9.248], [6.898, 0.843, 10.351], [3.681, 9.75, 10.158], [2.248, 6.098, 12.281], [5.764, 4.572, 12.536], [1.876, 1.818, 9.631], [9.236, 4.182, 11.854], [9.102, 10.183, 6.827], [2.8, 1.732, 5.491], [9.939, 0.973, 9.056], [10.355, 8.077, 24.082], [7.033, 7.838, 18.538], [6.827, 2.547, 18.731], [6.854, 2.829, 24.085], [4.602, 8.049, 17.044], [1.608, 4.122, 24.456], [3.355, 1.354, 22.695], [4.973, 0.162, 20.829], [10.353, 9.328, 22.499], [3.355, 2.828, 24.083], [5.378, 6.642, 18.494], [10.248, 9.304, 20.465], [1.836, 4.508, 16.835], [0.0, 3.4, 17.073], [8.605, 1.683, 24.509], [3.355, 6.605, 22.697], [6.856, 6.604, 22.696], [8.603, 9.372, 24.457], [8.605, 5.492, 22.984], [10.256, 4.639, 18.622], [10.356, 6.606, 22.693], [1.604, 1.681, 24.507], [1.345, 0.334, 17.98], [4.741, 2.345, 16.458], [2.552, 9.223, 18.489], [10.38, 3.785, 20.406], [3.355, 8.078, 24.084], [5.104, 1.682, 24.508], [1.02, 9.906, 16.272], [1.78, 0.13, 20.754], [10.354, 1.355, 22.696], [3.395, 1.115, 18.425], [3.275, 6.668, 19.286], [5.105, 6.932, 24.509], [3.422, 4.765, 20.26], [6.854, 9.327, 22.5], [10.354, 4.079, 22.502], [8.59, 0.132, 20.832], [6.894, 9.136, 20.247], [8.514, 1.405, 18.996], [6.856, 8.077, 24.084], [1.525, 1.986, 16.737], [5.087, 8.203, 20.044], [5.1, 4.123, 24.457], [8.601, 4.124, 24.459], [1.504, 5.111, 20.927], [6.855, 1.355, 22.697], [6.849, 9.776, 15.602], [8.607, 6.931, 24.509], [5.105, 0.242, 22.984], [8.668, 8.104, 20.522], [4.324, 4.622, 18.3], [3.354, 4.078, 22.499], [3.556, 1.507, 20.408], [6.769, 3.87, 20.333], [1.603, 0.242, 22.981], [5.271, 5.472, 20.842], [5.104, 5.492, 22.984], [5.104, 9.372, 24.457], [8.603, 0.243, 22.984], [6.854, 4.077, 22.501], [9.295, 4.824, 16.05], [3.025, 8.531, 20.284], [1.603, 9.372, 24.455], [7.069, 10.418, 18.709], [8.762, 5.188, 20.84], [3.355, 9.326, 22.499], [10.355, 2.828, 24.085], [3.201, 3.12, 17.507], [1.604, 5.492, 22.984], [1.603, 6.932, 24.509], [8.572, 2.753, 20.52], [9.242, 9.343, 15.933], [6.956, 5.171, 18.782], [2.428, 3.125, 19.555], [6.656, 3.785, 16.715], [2.812, 7.168, 14.71], [4.852, 2.987, 20.565], [2.27, 7.116, 16.997], [8.841, 2.105, 16.965], [5.957, 5.932, 16.508], [1.131, 7.91, 20.396], [10.045, 2.636, 13.923], [10.007, 10.038, 18.549], [8.902, 6.509, 18.867], [5.29, 10.422, 17.313], [0.054, 2.11, 18.958], [5.907, 7.552, 15.048], [1.763, 0.95, 14.193], [7.697, 1.472, 13.709], [0.361, 6.234, 14.294]]}, "structure_after_r2SCAN": {"cell_angstrom": [10.5, 10.5, 30.0], "elements": "O O Si O O O O O O O Si O O O Si Si O O Si Si O O Si Si O O Si O Si Si O Si Si Si Si Si O Si Si O Si O Si O O O O O Si O O O O O O Si O O O O O O O Si O O Si O O O O O Hf O O Hf O O O O O Hf Hf Hf O Hf O O O O Hf O O O Hf O O Hf Hf O O O O O O O Hf O O O Hf Hf Hf O O O O O O O O Hf O O O Hf Hf Hf O Hf O Hf O O Hf O O O O Hf Hf Hf O O La O O La O O La O O O O O La La O La Ba Ba O", "tags": "0101110100101101000010010111110001110000000001010000111101111101111110002112122122111122222122111122112112122111211221212211211212222112112212211111111111111111111", "positions_angstrom": [[8.918, 8.432, 8.67], [3.676, -0.083, 12.851], [9.775, 1.052, 7.436], [7.839, 10.057, 10.4], [9.637, 8.333, 11.223], [5.689, 0.635, 11.384], [4.837, 8.443, 8.268], [1.242, 8.567, 12.791], [6.283, 1.078, 8.884], [0.777, 1.049, 6.849], [5.893, 7.257, 11.349], [5.702, 6.305, 5.839], [0.784, 10.325, 11.023], [4.859, 6.667, 10.256], [7.134, 6.383, 6.712], [0.009, 9.356, 12.122], [3.78, 4.45, 5.584], [2.109, 9.531, 5.724], [1.842, 8.138, 6.565], [5.511, 2.351, 8.238], [8.335, 7.511, 14.511], [2.535, 3.349, 7.538], [4.111, 5.93, 6.235], [8.062, 3.754, 10.72], [6.579, 3.515, 8.015], [10.22, 7.318, 16.208], [0.513, 1.212, 10.256], [6.319, 3.742, 13.566], [9.56, 6.52, 14.904], [8.437, 8.566, 10.195], [4.159, 5.885, 7.859], [8.142, 3.76, 7.737], [2.794, 3.078, 9.107], [10.438, 3.413, 12.455], [2.625, 4.766, 11.6], [1.674, 7.072, 13.279], [8.94, 2.442, 7.137], [2.239, 0.499, 6.422], [9.228, 8.556, 7.079], [8.087, 7.658, 6.31], [5.133, 6.892, 8.702], [8.111, 5.044, 6.712], [3.501, 2.99, 6.274], [4.367, 2.756, 9.307], [4.866, 2.257, 6.764], [10.433, 2.141, 11.429], [2.849, 6.98, 5.916], [6.607, 4.408, 10.989], [3.508, 9.333, 8.597], [3.264, 0.193, 7.703], [6.653, 6.576, 8.254], [2.259, 8.384, 8.134], [7.31, 7.493, 10.641], [4.12, 4.341, 12.087], [1.486, 3.912, 12.397], [4.479, 10.016, 11.589], [0.204, 7.961, 6.622], [2.468, 4.388, 10.018], [7.752, 2.132, 10.857], [5.896, 6.226, 12.601], [5.34, 8.634, 11.964], [9.722, 10.185, 13.258], [8.663, 4.085, 9.248], [6.899, 0.845, 10.347], [3.695, 9.756, 10.155], [2.264, 6.297, 11.949], [5.713, 4.573, 12.374], [1.867, 1.857, 9.644], [9.15, 4.233, 11.834], [9.102, 10.183, 6.827], [2.8, 1.732, 5.491], [9.939, 0.973, 9.056], [10.28, 8.206, 23.41], [7.118, 7.928, 17.845], [6.8, 2.65, 18.085], [6.779, 2.959, 23.412], [4.614, 8.348, 16.544], [1.532, 4.252, 23.784], [3.28, 1.483, 22.022], [4.685, 0.249, 20.109], [10.278, 9.458, 21.826], [3.28, 2.957, 23.41], [5.372, 6.812, 17.893], [10.29, 9.388, 19.826], [1.612, 4.542, 16.018], [-0.168, 3.518, 16.068], [8.53, 1.813, 23.836], [3.28, 6.734, 22.024], [6.781, 6.733, 22.024], [8.528, 9.502, 23.784], [8.53, 5.621, 22.311], [10.04, 4.44, 17.888], [10.281, 6.736, 22.02], [1.529, 1.811, 23.834], [1.318, 0.544, 17.56], [4.515, 2.564, 15.791], [2.844, 9.612, 17.934], [10.47, 3.751, 19.695], [3.28, 8.208, 23.411], [5.029, 1.811, 23.836], [1.103, 9.891, 15.914], [1.693, 0.302, 20.108], [10.279, 1.485, 22.024], [3.282, 1.486, 17.846], [3.33, 6.932, 18.678], [5.03, 7.061, 23.836], [3.328, 5.018, 19.6], [6.779, 9.457, 21.828], [10.279, 4.208, 21.83], [8.53, 0.199, 20.187], [7.042, 9.175, 19.578], [8.493, 1.509, 18.41], [6.781, 8.206, 23.411], [1.372, 2.046, 16.204], [5.206, 8.329, 19.47], [5.026, 4.252, 23.785], [8.526, 4.253, 23.786], [1.395, 5.363, 20.236], [6.78, 1.484, 22.024], [6.756, 10.051, 15.144], [8.532, 7.061, 23.836], [5.03, 0.371, 22.311], [8.755, 8.139, 19.875], [4.129, 4.783, 17.668], [3.279, 4.208, 21.826], [3.437, 1.795, 19.834], [6.785, 3.997, 19.696], [1.528, 0.372, 22.309], [5.186, 5.616, 20.194], [5.029, 5.622, 22.312], [5.029, 9.502, 23.784], [8.528, 0.372, 22.311], [6.779, 4.206, 21.828], [9.052, 5.056, 15.408], [3.214, 8.845, 19.708], [1.528, 9.502, 23.782], [7.102, 10.494, 18.069], [8.59, 5.294, 20.203], [3.28, 9.456, 21.827], [10.28, 2.957, 23.412], [3.008, 3.332, 16.836], [1.529, 5.622, 22.312], [1.528, 7.061, 23.836], [8.555, 2.864, 19.909], [9.048, 9.502, 15.767], [6.844, 5.293, 18.144], [2.185, 3.352, 19.051], [6.421, 3.988, 16.125], [2.804, 7.226, 14.398], [4.81, 3.142, 19.89], [2.175, 7.648, 16.593], [8.88, 1.973, 16.325], [5.772, 6.118, 15.931], [1.26, 8.168, 19.547], [10.16, 2.927, 13.956], [9.956, 10.078, 17.945], [8.905, 6.468, 18.255], [5.129, 10.696, 16.933], [0.051, 1.963, 18.604], [5.772, 7.915, 14.628], [1.726, 0.907, 13.903], [7.703, 1.51, 13.69], [0.268, 6.363, 13.785]]}, "run_times": ["melt and quench of 2 cells with the learned potential PET-MAD, 64 runs (163 atoms): 2,052 to 6,384 s each on 4 vCPUs (AMD EPYC, Intel Xeon).", "r²SCAN relaxation, 128 runs (163 atoms): 150 to 1,364 s each on 16 vCPUs (AMD EPYC, Intel Xeon).", "HSE06 single point, 4 runs (163 atoms): 572 to 714 s each on 16 vCPUs (AMD EPYC)."]}